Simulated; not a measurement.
{"formula": "Sr2Rh5B4", "space_group": "Fmmm", "property": "electron–phonon coupling and superconductivity", "method": {"name": "Harmonic phonons and their coupling to the electrons by linear response in r²SCAN, without spin–orbit coupling, and then the isotropic Eliashberg equations, with an assumed μ* of 0.13, the conventional value (arXiv:cond-mat/9604124), which we take at the phonons' root mean square energy", "program": "dft", "known_error": "In our tests on 39 superconductors it gave 0.3 to 5.5 times the measured transition temperature, and typically 1.3 times, on 20 its λ was typically 1.5 times the value inferred from experiment, and a few metals that hardly superconduct, or don't, got transitions of up to 12 K."}, "notes": ["The mesh of phonons stands for a supercell 11 Å wide. The electrons' smearing of 0.4 eV, with which the phonons were calculated, can hide a weak charge-density wave. For the sums over the Fermi surface, the phonons and their coupling were interpolated onto a much denser mesh.", "Our own script gets the gap at 0 K, which is Δ and not 2Δ, from the isotropic transition by Mitrović's fit, the coherence length from that gap, and the penetration depth from λ and the plasma energy, as means over directions for a crystal without defects."], "caution": "Some of these results are doubtful; see the notes after them.", "structure": {"cell": {"a": 5.54, "b": 10.062, "c": 11.257}, "sites": [["Sr", "8i", 0, 0, 0.3562], ["Rh", "4a", 0, 0, 0], ["Rh", "8e", 0.25, 0.25, 0], ["Rh", "8f", 0.25, 0.25, 0.25], ["B", "16m", 0, 0.1649, 0.1281]], "relaxed_in": "r²SCAN", "starting_structure": "a calculated one from the Materials Project"}, "values": {"electron_phonon_coupling_lambda": 0.65, "lambda_by_the_element_that_moves": {"Sr": 0.1, "Rh": 0.27, "B": 0.27}, "three_lowest_branches_share_of_lambda_percent": 10, "most_strongly_coupled_share_of_the_zone_that_gives_half_of_lambda_percent": 41, "superconducting_temperature_K": 6.1, "superconducting_temperature_at_other_mu_star_K": {"0.10": 8.7, "0.16": 4.1}, "superconducting_temperature_anisotropic_K": 9.1, "superconducting_temperature_by_mcmillans_formula_K": 7.1, "superconducting_temperature_by_allen_and_dynes_formula_K": 7.3, "superconducting_gap_meV": 0.95, "gap_spread_percent": 100, "london_penetration_depth_nm": 76, "coherence_length_nm": 50, "sommerfeld_coefficient_with_phonon_enhancement_mJ_per_K2_per_mol_of_formula_units": 19, "states_of_both_spins_at_fermi_level_per_eV_per_atom": 0.43, "plasma_energy_eV": 3.3, "root_mean_square_fermi_speed_1e6_m_per_s": 0.38, "coupling_weighted_logarithmic_mean_phonon_energy_meV": 29, "coupling_weighted_root_mean_square_phonon_energy_meV": 39, "lambda_times_mean_square_phonon_energy_meV2": 970, "phonon_energy_below_which_half_of_lambda_lies_meV": 27, "highest_phonon_energy_meV": 83}, "ground_state": {"method": "r²SCAN", "program": "dft", "energy_above_hull_meV_per_atom": 1, "magnetic_order": "none"}, "notes_on_the_results": {"notes": ["The anisotropic transition temperature is from equations that let the gap vary over the Fermi surface, and follow the density of states away from the Fermi level. At a quarter of that temperature, the middle 90% of the states at the Fermi level have gaps of 0.49 to 1.74 meV, a spread of 101% of their mean.", "With an eighth of the points on the mesh for the Fermi surface, λ comes out 1% higher, and the transition 0.2 K higher. The full mesh's density of states is within 3% of the converged one. The phonons' own mesh wasn't refined.", "The Fermi level lies on a narrow peak, where the density of states is 31% above its mean over about 0.2 eV either way. The smeared phonons don't feel that peak, and scattering would wash it out, so λ may be too high."]}, "run_times": {"this_property": ["r²SCAN single point (11 atoms, 4×4×4 k-mesh): 4 s on 4 vCPUs (AMD EPYC 9R45).", "r²SCAN single point (11 atoms, 640 k-points): 9 s on 16 vCPUs (AMD EPYC).", "r²SCAN relaxation (11 atoms, 256 k-points, 3 steps): 15 s on 4 vCPUs (Intel Xeon 6975P-C).", "r²SCAN DFPT electron–phonon coupling with its ground state, Boltzmann resistivity and Eliashberg equations (11 atoms, 6×6×6 k-mesh, 2×2×2 q-mesh, 16×16×16 fine k- and q-mesh): 20 min on 60 vCPUs (Intel Xeon).", "Together these used 20 vCPU-hours."]}}